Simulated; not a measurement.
{"formula": "MgCd2ZnSe4", "space_group": "I-4", "property": "point defect", "of": {"defect": "In on Cd's site", "site": ["Cd", "2b", 0, 0, 0.5]}, "method": {"name": "HSE06 supercell at one k-point, with the atoms held where r²SCAN+rVV10 left them after a search in PBEsol, and corrected for its size", "program": "VASP 6.6.1, with our DFT code for the band gap and the permittivities, and pydefect 0.10.1 for the correction", "known_error": "Twenty donors' levels were 0.13 eV from measured ones on average, but the eight deeper than 0.1 eV were 0.3 off and the worst 1.2."}, "notes": ["Charges from +1 to −1 were calculated, in a supercell of 48 atoms whose images lie 11.1 Å apart. There, at one mean-value k-point, away from Γ, VASP relaxed eleven defect structures with PBEsol, and then, with r²SCAN+rVV10, the best at each charge that the defect held. A relaxation stops, often at its first step in the second functional, once it is predicted to gain under 4 meV more in the first or 8 meV in the second, and that gain is counted. One that runs out of steps may have up to 50 meV left. The size correction (after Kumagai and Oba) uses a static permittivity of 8.8. Of two sites it is on the one that is lowest at a charge of +1, by 0.04 eV in PBEsol. Its other charges were started only there, and on another site its levels may differ.", "Only the nearest neighbours are listed, so longer bonds may be left out.", "A shallow level's depth isn't the hybrid's own, since the model takes its mass and permittivity from the study in r²SCAN.", "The remaining notes are on the crystal's structure and ground state.", "The gap in r²SCAN+rVV10 is typically 20 to 30% too narrow, by our tests."], "structure": {"cell": {"a": 5.946, "c": 11.843}, "sites": [["Mg", "2a", 0, 0, 0], ["Cd", "2b", 0, 0, 0.5], ["Cd", "2c", 0, 0.5, 0.25], ["Zn", "2d", 0, 0.5, 0.75], ["Se", "8g", 0.2299, 0.2579, 0.8716]], "relaxed_in": "r²SCAN+rVV10", "starting_structure": "a calculated one from the Open Quantum Materials Database"}, "values": {"host_band_gap_eV": 2.23, "stable_charges": [1, 0], "transition_levels": [{"charges": "+1/0", "above_valence_band_eV": 2.2, "below_conduction_band_eV": 0.03, "kind": "shallow donor"}]}, "ground_state": {"method": "r²SCAN+rVV10", "program": "our DFT code", "energy_above_hull_meV_per_atom": 12, "magnetic_order": "none"}, "notes_on_the_results": {"notes": ["VASP then ran HSE06 on two of the defect's structures and on the perfect cell, with the atoms held. Those are the states that were stable in r²SCAN or might become so, and the hybrid hasn't tested any other charge. The valence-band top is the perfect cell's highest level, moved by r²SCAN's step from its k-point to the true top, and the gap of 2.2 eV is HSE06's by our DFT code.", "As the Fermi level rises through the gap, the defect's charge goes from +1 to 0. (+1/0) is shallow: no deeper state of its electron was found, and a hydrogen-like model with a calculated band mass of 0.15 free-electron masses binds it by roughly 0.027 eV. No negative state was found to be stable in the gap.", "Counting from the valence-band top, the study from r²SCAN+rVV10's energies, in the same gap, has (+1/0) shallow, about 0.027 eV from the conduction-band bottom by a hydrogen-like model.", "At a charge of +1, it has 4 Se at 2.58 Å, where Cd had 4 Se at 2.64 Å."]}, "run_times": {"this_property": ["Our DFT code, r²SCAN single point, 2 runs (8 atoms): 6 s (4×4×4 k-mesh) and 14 s (200 k-points) on 4 vCPUs.", "Our DFT code, r²SCAN single point with band energies, 3 runs (8 atoms): from 11 s (4×4×4 k-mesh, bands at 62 k-points) to 14 s (5×5×5 k-mesh, bands at 4 k-points) on 4 vCPUs, summing to 39 s.", "Our DFT code, HSE06 single point (8 atoms, 4×4×4 k-mesh): 39 s on 16 vCPUs (AMD EPYC).", "Our DFT code, r²SCAN DFPT Γ-point phonons, permittivity and Born charges with their ground state (8 atoms, 75 k-points, further k-points of its own for the field's response): 43 s on 16 vCPUs (AMD EPYC).", "pydefect, finite-size charge corrections, 16 runs: 2 to 3 s each on 4 vCPUs, summing to 39 s.", "Its runs, timed or not, include those on the perfect crystal, and the semilocal search for the defect's structures."]}}